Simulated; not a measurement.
{"formula": "Gd2B4O9", "space_group": "P-1", "property": "a calculation that gave no result", "of": {"calculation": "magnetocrystalline anisotropy", "settings": {"functional": "r2SCAN", "self-consistent": true}}, "method": {"name": "magnetocrystalline anisotropy, for the crystal as relaxed in r²SCAN", "program": "dft"}, "notes": ["The remaining notes are on the crystal's structure and ground state.", "The measured crystal that matches it was made under high pressure, and may be only metastable at normal pressure.", "The gap in r²SCAN is typically 20 to 30% too narrow, by our tests.", "r²SCAN can choose the wrong magnetic order, or give one to a crystal that really has none."], "caution": "The crystal's structure or ground state is in some doubt; see the notes after the results.", "structure": {"cell": {"a": 6.2, "b": 6.482, "c": 7.522, "alpha": 102.28, "beta": 97.06, "gamma": 102.55}, "sites": [["Gd", "2i", 0.0475, 0.0917, 0.2847], ["Gd", "2i", 0.3868, 0.6774, 0.3586], ["B", "2i", 0.1264, 0.3566, 0.6527], ["B", "2i", 0.1617, 0.6786, 0.9256], ["B", "2i", 0.2296, 0.3345, 0.981], ["B", "2i", 0.4949, 0.1487, 0.188], ["O", "2i", 0.0051, 0.7855, 0.0177], ["O", "2i", 0.0412, 0.5359, 0.7485], ["O", "2i", 0.0768, 0.8159, 0.4425], ["O", "2i", 0.2615, 0.2642, 0.7908], ["O", "2i", 0.2728, 0.5691, 0.0388], ["O", "2i", 0.2787, 0.4062, 0.5255], ["O", "2i", 0.3135, 0.864, 0.8805], ["O", "2i", 0.3604, 0.2818, 0.1401], ["O", "2i", 0.4337, 0.0482, 0.3226]], "relaxed_in": "r²SCAN", "starting_structure": "a measured one from the Crystallography Open Database"}, "ground_state": {"method": "r²SCAN", "program": "dft", "energy_above_hull_meV_per_atom": 0, "magnetic_order": "antiferromagnetic", "kind_of_order_is_decided_in_this_method": false}, "notes_on_the_results": {"notes": ["The anisotropy is not settled, since the spins' response to spin–orbit coupling comes out unstable. An unstable response may be the method's fault, or the calculated collinear order may be no minimum.", "The remaining notes are on the crystal's structure and ground state.", "The magnetic order is undecided, since the lowest states are too close to rank with confidence.", "The gap depends on the order: in r²SCAN and on the same k-points, another state, with a net moment of 7.0 μB per formula unit, has a gap that is 0.05 eV narrower."]}, "run_times": {"this_calculation": ["r²SCAN single point with force-theorem magnetic anisotropy, stopped by an error, 3 runs (30 atoms, 45 k-points, spin-polarised): 98 s to 2.6 min each on 16 vCPUs (AMD EPYC), summing to 6.0 min."]}}